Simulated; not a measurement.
{"formula": "Nb2PdS5", "space_group": "C2/m", "property": "Seebeck coefficient against doping and temperature", "of": {"carriers": "holes"}, "method": {"name": "Boltzmann equation at a constant relaxation time, on HSE06's bands with spin–orbit coupling, as our own script fitted them to its levels and r²SCAN's", "program": "The DFT code and BoltzTraP2 26.3.1", "known_error": "In our tests on five undoped semimetals at 300 K, it had the wrong sign in two, and missed the measured coefficients by 8 to 79 μV/K, while it gave another, Fe₂VAl, a false gap of about 1 eV. Our only test on a doped crystal whose bands overlap by over 0.1 eV in r²SCAN was Cu₃SbSe₄, which is really a semiconductor, and there it missed measured coefficients by up to 370 μV/K."}, "notes": ["BoltzTraP2 interpolated the bands from 666 k-points that symmetry leaves distinct, and misses further points near the edges by about 3 meV.", "Each mass is that of one parabolic band with as many holes and the same conductivity or Seebeck coefficient. Those are of the holes alone, and count the undoped crystal's own among them.", "The values without an axis are for grains of all orientations side by side. In so low a symmetry the axes are the conductivity's principal ones, which are found anew at each doping and temperature.", "While one sign of carrier conducts, the coefficient depends on how the relaxation time changes with energy, and not on its length. The second set of values has scattering in proportion to the density of states, which in doped crystals missed measurements by more, nearly always falling short, and sometimes had the wrong sign. Among undoped semimetals it had the measured sign in CoSi, NbP, NbAs and TaAs, but on r²SCAN's bands not in Fe₂VAl.", "Doping only moves the Fermi level in the static crystal's bands, which is crude at 10²¹ per cm³. Phonon drag and polarons are left out, and whether the crystal can be so doped or so heated isn't calculated."], "caution": "Some of these results are doubtful; see the notes after them.", "values": {"net_doping_per_cm3": [1e+18, 1e+19, 1e+20, 1e+21], "seebeck_coefficient_microvolt_per_K": {"300 K": [24, 25, 28, 26], "600 K": [10, 11, 15, 29], "900 K": [-3, -2, 2, 27]}, "seebeck_coefficient_with_scattering_by_density_of_states_microvolt_per_K": {"300 K": [-114, -115, -123, -59], "600 K": [-59, -60, -68, -84], "900 K": [-37, -37, -42, -69]}, "seebeck_coefficient_by_axis_microvolt_per_K": {"best conducting": {"300 K": [44, 44, 47, 40], "600 K": [36, 37, 41, 50], "900 K": [25, 25, 30, 53]}, "second": {"300 K": [-5, -5, -4, 0], "600 K": [-23, -22, -21, -11], "900 K": [-37, -37, -36, -22]}, "third": {"300 K": [125, 124, 114, 43], "600 K": [84, 85, 91, 76], "900 K": [60, 60, 68, 87]}}, "conductivity_over_relaxation_time_1e18_per_ohm_m_s": {"300 K": [20, 20, 21, 26], "600 K": [22, 22, 22, 26], "900 K": [24, 24, 24, 26]}, "conductivity_over_relaxation_time_by_axis_1e18_per_ohm_m_s": {"best conducting": {"300 K": [29, 29, 31, 45], "600 K": [31, 31, 32, 44], "900 K": [35, 35, 35, 44]}, "second": {"300 K": [28, 28, 28, 28], "600 K": [31, 31, 30, 28], "900 K": [34, 34, 33, 29]}, "third": {"300 K": [2.7, 2.7, 3.1, 6.0], "600 K": [2.8, 2.8, 3.0, 5.3], "900 K": [3.5, 3.5, 3.6, 5.3]}}, "undoped_seebeck_coefficient_microvolt_per_K": {"300 K": 24, "600 K": 10, "900 K": -3}, "undoped_seebeck_coefficient_with_scattering_by_density_of_states_microvolt_per_K": {"300 K": -114, "600 K": -59, "900 K": -37}, "undoped_seebeck_coefficient_by_axis_microvolt_per_K": {"best conducting": {"300 K": 44, "600 K": 36, "900 K": 25}, "second": {"300 K": -5, "600 K": -23, "900 K": -37}, "third": {"300 K": 125, "600 K": 84, "900 K": 59}}, "undoped_conductivity_over_relaxation_time_1e18_per_ohm_m_s": {"300 K": 20, "600 K": 22, "900 K": 24}, "undoped_conductivity_over_relaxation_time_by_axis_1e18_per_ohm_m_s": {"best conducting": {"300 K": 29, "600 K": 31, "900 K": 35}, "second": {"300 K": 28, "600 K": 31, "900 K": 34}, "third": {"300 K": 2.7, "600 K": 2.8, "900 K": 3.5}}, "undoped_carriers_of_each_sign_per_cm3": {"300 K": 3.6e+20, "600 K": 4.2e+20, "900 K": 5.2e+20}, "fermi_level_below_the_valence_band_top_eV": {"300 K": [0.02, 0.02, 0.02, 0.08], "600 K": [-0.01, -0.01, 0.0, 0.07], "900 K": [-0.04, -0.04, -0.03, 0.06]}, "conductivity_mass_in_electron_masses": {"300 K": [2.2, 2.2, 2.3, 2.6], "600 K": [2.6, 2.6, 2.7, 2.9], "900 K": [2.9, 2.9, 2.9, 3.0]}, "seebeck_mass_in_electron_masses": {"300 K": [4.0, 4.0, 3.9, 2.8], "600 K": [2.9, 2.9, 2.8, 2.3], "900 K": [2.4, 2.4, 2.4, 2.2]}, "highest_power_factor_over_relaxation_time_1e10_W_per_m_K2_s": {"300 K": 2.3, "600 K": 2.2, "900 K": 2.0}, "doping_at_that_power_factor_per_cm3": {"300 K": 5e+20, "600 K": 1e+21, "900 K": 1e+21}, "seebeck_coefficient_at_that_power_factor_microvolt_per_K": {"300 K": 31, "600 K": 29, "900 K": 27}, "overlap_of_these_bands_eV": 0.41}, "structure": {"cell": {"a": 12.414, "b": 3.305, "c": 15.937, "beta": 109.68}, "sites": [["Pd", "2a", 0, 0, 0], ["Pd", "2c", 0, 0, 0.5], ["Nb", "4i", 0.141, 0, 0.3745], ["Nb", "4i", 0.4345, 0, 0.8185], ["S", "4i", 0.0853, 0, 0.8896], ["S", "4i", 0.1693, 0, 0.1222], ["S", "4i", 0.2582, 0, 0.688], ["S", "4i", 0.3555, 0, 0.4986], ["S", "4i", 0.4873, 0, 0.3045]], "relaxed_in": "r²SCAN", "starting_structure": "a calculated one from the Materials Project"}, "ground_state": {"method": "r²SCAN", "program": "dft", "energy_above_hull_meV_per_atom": 2, "magnetic_order": "none"}, "notes_on_the_results": {"notes": ["The bands are r²SCAN's, corrected by a fit to HSE06's own levels at 48 k-points. Near the edges the fit misses a point that is left out of it by about 14 meV, on average.", "The bands have an overlap of 0.41 eV, against an overlap of 0.32 eV in r²SCAN with spin–orbit coupling. A narrow gap or an overlap can change much with the method, and these results with it. HSE06 was made self-consistent on a thin k-mesh, which can widen a narrow gap by about 0.05 eV.", "Within 0.3 eV of their top, the valence bands have maxima at a point near k = (0, 0.18, 0.5) (2 valleys), at a point near k = (0.9, 0.12, −0.77) (2 valleys, 0.01 eV lower) and at a point near k = (0.01, 0.21, 0) (2 valleys, 0.27 eV lower). Here k is in the reciprocal axes of the conventional cell. Near the valence band's top the fit misses one of HSE06's own levels by 56 meV, so a valley there may be only the fit's, and the holes' masses and coefficients may be well off. Valleys with a barrier of under 15 meV between them count as one.", "If the real crystal has a gap, even HSE06 may leave it too narrow or closed, since the structure was relaxed without one, which can move the bonds that set it.", "The undoped crystal's own electrons and holes change the coefficient by 10 μV/K or more up to 10²¹ per cm³ at 300 K, up to 10²¹ at 600 K and up to 10²¹ at 900 K, and the second set's often at heavier doping and lower temperature too. Those values, of which some even have their sign reversed, hang on the overlap, and on giving electrons and holes the same relaxation time.", "The undoped values hang on the overlap, and the coefficient above all on the assumption that electrons and holes have the same relaxation time. At 300 and 600 K the two sets disagree even in its sign, so the bands alone don't settle it.", "The highest power factor is sought among the dopings of 10¹⁷ to 10²¹ per cm³ that give the coefficient the carriers' own sign, and leave the Fermi level within 0.5 eV of the overlap. At 600 and 900 K it is still rising at one of those limits. At 300, 600 and 900 K its coefficient is under 100 μV/K in size, so the carriers' own conduction of heat would leave a poor thermoelectric."]}, "run_times": {"this_property": ["r²SCAN+SOC single point with band energies, 12 runs (16 atoms, 216 k-points): from 2.5 min (bands at 55 k-points) to 9.1 min (bands at 86 k-points) on 16 vCPUs, summing to 69 min.", "Gaussian-process model of a hybrid's correction to the bands, 4 runs: 2 to 3 s each on 4 vCPUs (Intel Xeon), summing to 11 s.", "HSE06+SOC single point with band energies, 4 runs (16 atoms, 15 k-points, light settings): from 13 min (bands at 9 k-points) to 23 min (bands at 12 k-points) on 16 vCPUs, summing to 74 min.", "BoltzTraP2, band interpolation and Boltzmann transport (16 atoms, 11 bands, 666 irreducible k-points): 24 s on 4 vCPUs (Intel Xeon).", "BoltzTraP2, band interpolation and search for valleys (16 atoms, 11 bands, 666 irreducible k-points): 20 s on 4 vCPUs (Intel Xeon).", "Together these used 38 vCPU-hours."]}}